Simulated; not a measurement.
{"formula": "Ce3ScO4Br4", "space_group": "Amm2", "property": "refractive index and optical absorption", "method": {"name": "r²SCAN+rVV10 by independent particles, moved to HSE06's gap, without excitons, local fields, phonons or spin–orbit coupling", "program": "dft", "known_error": "We have no test on magnets, and in our tests on 54 other crystals with direct gaps over 1.2 eV, it missed the refractive index measured below the gap by 3% on average."}, "notes": ["Spin–orbit coupling, which is left out, splits a partly filled f shell, and may change the gap and this spectrum markedly.", "The onsets share the error of HSE06's gap. We have no test on such magnets, and in our tests on 44 magnetic insulators of 3d metals HSE06 missed the measured gap by 0.7 eV on average.", "The remaining notes are on the crystal's structure and ground state.", "r²SCAN leaves the 4f electron of trivalent Ce at the Fermi level, which can make an insulator a metal. A partly filled 4f shell has several states in r²SCAN, and a calculation can end in one that is up to 0.1 eV per atom above the lowest.", "Beside the open 4f shell of trivalent Ce, Eu or Yb, the gap in r²SCAN+rVV10 usually opens at the 4f levels, and was 4 to 8 times too narrow in our tests on five oxides.", "r²SCAN+rVV10 can choose the wrong magnetic order, or give one to a crystal that really has none."], "caution": "Some of these results are doubtful; see the notes after them.", "values": {"refractive_index_at_long_wavelengths": 1.96, "electronic_permittivity": 3.83, "refractive_index_at_589_nm": 1.99, "refractive_index_at_589_nm_by_polarisation": {"along a": 2.01, "along b": 2.02, "along c": 1.94}, "birefringence_at_long_wavelengths": 0.08, "birefringence_at_589_nm": 0.084, "abbe_number": 43, "onset_of_direct_absorption_at_1_per_μm_eV": 3.51, "onset_above_band_gap_eV": 0.1, "onset_of_direct_absorption_at_10_per_μm_eV": 6.73, "direct_absorption_at_589_nm_per_μm": 0, "efficiency_of_an_ideal_solar_cell_0.5_μm_thick_by_direct_absorption_percent": 0.9}, "structure": {"cell": {"a": 3.95, "b": 7.918, "c": 15.575}, "sites": [["Ce", "2a", 0, 0, 0], ["Ce", "4e", 0.5, 0.2493, 0.1623], ["Sc", "2a", 0, 0, 0.5289], ["O", "2b", 0.5, 0, 0.0814], ["O", "2b", 0.5, 0, 0.5828], ["O", "4d", 0, 0.2364, 0.5819], ["Br", "2a", 0, 0, 0.2563], ["Br", "2a", 0, 0, 0.7644], ["Br", "4e", 0.5, 0.2348, 0.4109]], "relaxed_in": "r²SCAN+rVV10", "starting_structure": "a calculated one, made by putting other elements into a structure from the Materials Project or the Crystallography Open Database and relaxing it with the learned potential PET-OMat"}, "ground_state": {"method": "r²SCAN+rVV10", "program": "dft", "energy_above_hull_meV_per_atom": 47, "magnetic_order": "antiferromagnetic", "kind_of_order_is_decided_in_this_method": false}, "notes_on_the_results": {"notes": ["Every transition is moved up by 2.72 eV, which makes the least direct gap 3.42 eV, as in HSE06. That is also its band gap, to within 0.02 eV.", "The transition across r²SCAN+rVV10's least direct gap is forbidden or nearly so: its Kane energy 2|p|²/m is under 0.01 eV. No transition at that point up to 3.0 eV higher has a mean Kane energy of 1 eV.", "The polarisations' onsets lie close together: their spread, from where one reaches 1 per μm to where all do, is 0.04 eV.", "Up to 10 eV, the mean ε₂, smoothed by 0.1 eV, has peaks of 0.22 at 4.5 eV and 4.8 at 7.8 eV.", "The shift exceeds the gap that it corrects, so the strength of the absorption near the edge is uncertain. Where that absorption is strong, the index is uncertain too, even at long wavelengths. In a magnet one shift for all transitions is crude, and those within an ion's own shell, which colour many such crystals, are missing. r²SCAN+rVV10 misplaces the f levels of Ce, so the transitions from or to them are unreliable.", "The order of its spins splits polarisations that the given structure makes alike, so the spread of the onsets is unsure, and the birefringence may owe something to that order.", "The remaining notes are on the crystal's structure and ground state.", "The crystal's relaxation moved far from the starting structure.", "The crystal's strongest bonds, judged by their lengths, formed layers before its relaxation, and now form a three-dimensional network.", "The magnetic order is undecided, since the states that were compared may fill their orbitals differently."]}, "run_times": {"this_property": ["HSE06 single point with band energies (24 atoms, 3×3×3 k-mesh, bands at 7 k-points, spin-polarised): 54 min on 16 vCPUs (Intel Xeon).", "r²SCAN+rVV10 single point with independent-particle optics, 2 runs (24 atoms, 96 k-points, spin-polarised): 6.1 min (1 k-point for the optics, 116 empty bands) and 73 min (176 empty bands, k·p interpolation between the k-points) on 16 vCPUs.", "Together these used 35 vCPU-hours."]}}